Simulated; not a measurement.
{"formula": "Pd12Pt3Cu", "space_group": "P4/mmm", "property": "magnetic ground state among collinear orders", "method": {"name": "r²SCAN", "program": "dft", "known_error": "On metals with no moment on V to Ni or in an f shell in our tests, it told rightly whether a magnet has a net moment or is an antiferromagnet in 4 of 7, gave moments to 7 of 18 that have no magnetic order, and made weak magnets' moments several times too large. Its competing phases and elements may have used any of our builds. Put on one zero, their energies agreed within 0.13 meV per atom in nine of ten, but about one magnetic run in fifty ended in another state."}, "notes": ["The moments are spins alone, and a site's is that within a sphere whose radius is about 0.4 of its atom's shortest bond.", "A label such as Pd1 counts that element's sites, in the structure's order.", "The values with spin–orbit coupling rest on a further run, with no atom moved and the spins started along c. All the others leave it out.", "The magnetic orders were compared without spin–orbit coupling, which is strong on Pt, and can change which is lowest."], "caution": "Some of these results are doubtful; see the notes after them.", "structure": {"cell": {"a": 3.897, "c": 15.604}, "sites": [["Pd", "1a", 0, 0, 0], ["Pd", "1b", 0, 0, 0.5], ["Pd", "2g", 0, 0, 0.2536], ["Pd", "4i", 0, 0.5, 0.1266], ["Pd", "4i", 0, 0.5, 0.3797], ["Pt", "1c", 0.5, 0.5, 0], ["Pt", "2h", 0.5, 0.5, 0.2522], ["Cu", "1d", 0.5, 0.5, 0.5]], "relaxed_in": "r²SCAN", "starting_structure": "a calculated one from the Alexandria database"}, "values": {"magnetic_order": "ferromagnetic", "kind_of_order_is_decided_in_this_method": true, "net_moment_μB_per_formula_unit": 5.53, "magnetisation_T": 0.27, "site_moments_μB": {"Pd1": 0.36, "Pd2": 0.35, "Pd3": 0.32, "Pd4": 0.41, "Pd5": 0.35, "Pt1": 0.45, "Pt2": 0.42, "Cu": 0.05}, "spin_polarisation_at_fermi_level_percent": -41, "with_spin_orbit": {"sizes_of_spin_moments_μB": {"Pd": 0.25, "Pt": 0.26}, "net_spin_moment_μB_per_formula_unit": 3.71}, "without_it_on_the_same_k_points": {"sizes_of_spin_moments_μB": {"Pd": 0.35, "Pt": 0.41}, "net_spin_moment_μB_per_formula_unit": 5.22}, "list_of_orders": [{"order": "parallel spins", "energy_meV_per_magnetic_atom": 0}, {"order": "no moments", "energy_meV_per_magnetic_atom": 4.8}]}, "ground_state": {"method": "r²SCAN", "program": "dft", "energy_above_hull_meV_per_atom": 15}, "notes_on_the_results": {"notes": ["By their coarse meshes of k-points, the list's energies can be several meV off.", "The polarisation is averaged over about 0.1 eV, and is negative since it favours the minority spin.", "DFT often gives a metal weak moments that the real one lacks, so this one's may not be real.", "This is the lowest state found from 13 collinear starts. The list's distances and energies, per Pd or Pt atom, are from rougher runs with fewer k-points, on the structure relaxed from parallel spins. With the two compared states relaxed and with the full k-points, the best other state lies 4.3 meV per Pd or Pt atom higher."]}}